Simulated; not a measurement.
{"material": "amorphous HfSrO₃ on InGaP₂", "family": "amorphous insulators on silicon, germanium and other cubic channels", "design": {"channel": "InGaP2", "host": "Hf", "guest": "Sr", "share": 0.5, "nitrogen": 0}, "what": "one periodic stack of amorphous HfSrO₃ and InGaP₂(001), with two interfaces", "formula": "Ga24Hf25In24Sr25O87P40", "method": "A stack is periodic, with two abrupt interfaces on InGaP₂(001), and has no native oxide, interlayer, hydrogen or fixed charge. Both of the channel's faces end in Ga and In. The insulator has just enough extra anions to take the electrons of the faces' cut bonds. The channel is an unstrained, ordered cell of eight atoms, and not a random alloy. The insulator was melted and quenched between the faces by the learned potential PET-MAD, with every mass set to 25 u, under restraints that keep the channel whole, its back bonds free of anions, the anions apart and the film unpolarised. Then r²SCAN relaxed it for up to about eight steps at one k-point, with the channel's inner planes held, and lined up the two sides by the potentials at their atoms. The insulator's edges are medians over 6 cells of the glass alone, which PET-MAD quenched and r²SCAN relaxed. They are from PBE0 with 1/ε∞ of exact exchange, in one snapshot of PET-MAD's zero-point and 300 K vibrations. The channel's edges are HSE06's at r²SCAN's lattice, with the valence edge raised as spin–orbit coupling raises r²SCAN's. The code is our DFT code, but for the channel's lattice and spin–orbit shift and the glass's ε∞, which are VASP's.", "check_against_measurements": {"summary": "This method failed its check, against internal photoemission from one group on 12 channels and photoemission from seven groups on silicon. Between channels, a change in the insulator's conduction edge over the channel's valence edge was 0.68 eV off (root mean square), where 0.5 was allowed and predicting no change gives 0.70. A change of insulator was 0.69 eV off for electrons, against 0.64, and 0.87 for holes, against 0.92. Without silica, both were about twice as far off as predicting no change. Against internal photoemission, the conduction edges of insulators other than silica lay 0.5 eV too low on silicon, on average, and 0.5 eV too high on germanium. Barriers for holes were 0.7 eV too high on average, and Al₂O₃'s and HfO₂'s on silicon 0.9 to 2.3 eV too high. Nine of the alloy channels weren't compared, SiGe among them. The channel's gap, which the barrier for electrons subtracts, is unchecked, as are the density, the permittivity and the bonds.", "properties": {}}, "caveats": ["The potential feels no long-range field, and it sets where the ions near the interface end up, and so the interface's dipole. Melting eight pairs again in r²SCAN moved their mean barriers by up to 0.7 eV, and the standard errors leave that out.", "A stack has a gap if r²SCAN gives it over 0.3 eV at its one k-point. The others are averaged in, and the mean is unsound if they are the majority.", "By our own rule, a cell is partly crystallised if its cations' strongest Bragg peak is over half a perfect crystal's. Glassy ones have 0.15 to 0.4 of it, and some lie between.", "The hybrid's gaps of these glasses can miss those of real films by about 2 eV either way. Silica's is 9.9 eV against a measured 8.9 (Afanas'ev and Stesmans, 2000)."], "this_stack": {"electron_barrier_ev": 2.189, "hole_barrier_ev": 1.709, "r2scan_gap_at_one_k_point_ev": 1.903}, "mean_of_all_stacks": {"electron_barrier_ev": 1.654, "hole_barrier_ev": 2.245, "percent_with_a_gap": 100.0}, "partly_crystallised": false, "strongest_bragg_peak_of_the_cations": 0.185, "mean_atom_of_the_channel_faces": {"bonds_to_insulator_anions": 1.938, "bonds_to_insulator_cations": 0.062, "bonds_along_the_face": 0.0, "share_with_under_four_bonds": 0.062}, "largest_force_left_ev_angstrom": 0.062, "quench_ps": 13.8, "structure_from_learned_potential": {"lattice_angstrom": [[11.355, 0.0, 0.0], [0.0, 11.355, 0.0], [0.0, 0.0, 33.43]], "sites_fractional": [["Ga", 0.9886, 0.9842, 0.4292], ["In", 0.2635, 0.2408, 0.4255], ["Ga", 0.0172, 0.5097, 0.4264], ["In", 0.2666, 0.7921, 0.4312], ["Ga", 0.5114, 0.9813, 0.4121], ["In", 0.6814, 0.2263, 0.4281], ["Ga", 0.4725, 0.4807, 0.4204], ["In", 0.7729, 0.7615, 0.4251], ["P", 0.1186, 0.3669, 0.386], ["P", 0.3905, 0.1211, 0.3787], ["P", 0.115, 0.8817, 0.3842], ["P", 0.3747, 0.6343, 0.3858], ["P", 0.6054, 0.3737, 0.3799], ["P", 0.8747, 0.1302, 0.3906], ["P", 0.6316, 0.8582, 0.3768], ["P", 0.8902, 0.62, 0.3829], ["Ga", 0.9973, 0.248, 0.3424], ["In", 0.2487, 0.0004, 0.3387], ["Ga", 0.0015, 0.75, 0.3405], ["In", 0.2475, 0.4996, 0.3413], ["Ga", 0.4971, 0.2482, 0.337], ["In", 0.7564, 0.0059, 0.3396], ["Ga", 0.4973, 0.7431, 0.3393], ["In", 0.7506, 0.5001, 0.3401], ["P", 0.1144, 0.125, 0.2972], ["P", 0.3856, 0.375, 0.2972], ["P", 0.1144, 0.625, 0.2972], ["P", 0.3856, 0.875, 0.2972], ["P", 0.6144, 0.125, 0.2972], ["P", 0.8856, 0.375, 0.2972], ["P", 0.6144, 0.625, 0.2972], ["P", 0.8856, 0.875, 0.2972], ["Ga", 0.0, 0.0, 0.2547], ["In", 0.25, 0.25, 0.2547], ["Ga", 0.0, 0.5, 0.2547], ["In", 0.25, 0.75, 0.2547], ["Ga", 0.5, 0.0, 0.2547], ["In", 0.75, 0.25, 0.2547], ["Ga", 0.5, 0.5, 0.2547], ["In", 0.75, 0.75, 0.2547], ["P", 0.1144, 0.375, 0.2123], ["P", 0.3856, 0.125, 0.2123], ["P", 0.1144, 0.875, 0.2123], ["P", 0.3856, 0.625, 0.2123], ["P", 0.6144, 0.375, 0.2123], ["P", 0.8856, 0.125, 0.2123], ["P", 0.6144, 0.875, 0.2123], ["P", 0.8856, 0.625, 0.2123], ["Ga", 0.0, 0.25, 0.1698], ["In", 0.25, 0.0, 0.1698], ["Ga", 0.0, 0.75, 0.1698], ["In", 0.25, 0.5, 0.1698], ["Ga", 0.5, 0.25, 0.1698], ["In", 0.75, 0.0, 0.1698], ["Ga", 0.5, 0.75, 0.1698], ["In", 0.75, 0.5, 0.1698], ["P", 0.1144, 0.125, 0.1274], ["P", 0.3856, 0.375, 0.1274], ["P", 0.1144, 0.625, 0.1274], ["P", 0.3856, 0.875, 0.1274], ["P", 0.6144, 0.125, 0.1274], ["P", 0.8856, 0.375, 0.1274], ["P", 0.6144, 0.625, 0.1274], ["P", 0.8856, 0.875, 0.1274], ["Ga", 0.9966, 0.0003, 0.0871], ["In", 0.2535, 0.2493, 0.0837], ["Ga", 0.9981, 0.5015, 0.0831], ["In", 0.2546, 0.7503, 0.0847], ["Ga", 0.5007, 0.9998, 0.0847], ["In", 0.7516, 0.2502, 0.0843], ["Ga", 0.5016, 0.5016, 0.0854], ["In", 0.7616, 0.743, 0.0828], ["P", 0.1161, 0.3762, 0.0393], ["P", 0.3886, 0.1237, 0.0395], ["P", 0.1103, 0.8755, 0.0466], ["P", 0.4037, 0.6335, 0.0395], ["P", 0.617, 0.3826, 0.0437], ["P", 0.8855, 0.1184, 0.0437], ["P", 0.6282, 0.8812, 0.044], ["P", 0.8873, 0.6137, 0.034], ["Ga", 0.0005, 0.2359, 0.0013], ["In", 0.2246, 0.0148, 0.0044], ["Ga", 0.0179, 0.747, 0.9995], ["In", 0.2386, 0.5326, 0.0056], ["Ga", 0.512, 0.2537, 0.0012], ["In", 0.7263, 0.0263, 0.9976], ["Ga", 0.5509, 0.7419, 0.9988], ["In", 0.728, 0.4949, 0.9896], ["O", 0.91, 0.291, 0.6698], ["O", 0.1463, 0.6568, 0.9738], ["O", 0.3406, 0.4325, 0.8079], ["Hf", 0.3801, 0.6665, 0.7432], ["Sr", 0.4416, 0.9127, 0.6801], ["O", 0.7973, 0.0475, 0.9417], ["O", 0.7815, 0.4238, 0.5589], ["O", 0.1063, 0.6327, 0.4489], ["O", 0.4977, 0.5087, 0.881], ["O", 0.5498, 0.9397, 0.8808], ["Sr", 0.9996, 0.0486, 0.9222], ["Hf", 0.4424, 0.4022, 0.5072], ["O", 0.2041, 0.8213, 0.4921], ["O", 0.3032, 0.4595, 0.5334], ["Sr", 0.4462, 0.0601, 0.4968], ["Sr", 0.3382, 0.5764, 0.5946], ["Sr", 0.5424, 0.519, 0.8101], ["O", 0.7531, 0.4789, 0.6433], ["Sr", 0.9661, 0.2039, 0.595], ["O", 0.3051, 0.0693, 0.5495], ["O", 0.3589, 0.0059, 0.8395], ["O", 0.5637, 0.4684, 0.544], ["O", 0.1343, 0.3231, 0.7138], ["O", 0.528, 0.7746, 0.7363], ["Sr", 0.0891, 0.4537, 0.5325], ["Sr", 0.639, 0.6063, 0.6936], ["Hf", 0.2032, 0.1344, 0.6733], ["O", 0.1254, 0.9147, 0.883], ["O", 0.8459, 0.5364, 0.8133], ["O", 0.1015, 0.8277, 0.6841], ["Sr", 0.7935, 0.089, 0.817], ["Sr", 0.2944, 0.872, 0.5728], ["Sr", 0.508, 0.7347, 0.4924], ["O", 0.2492, 0.1338, 0.4732], ["Sr", 0.7571, 0.5276, 0.4953], ["Hf", 0.5268, 0.3696, 0.911], ["O", 0.3959, 0.2714, 0.8707], ["Sr", 0.5157, 0.8652, 0.8104], ["O", 0.507, 0.5162, 0.6332], ["O", 0.5748, 0.0016, 0.7307], ["O", 0.6381, 0.1787, 0.9786], ["Hf", 0.5845, 0.8355, 0.5826], ["O", 0.7463, 0.8938, 0.7887], ["O", 0.233, 0.9935, 0.6408], ["Sr", 0.7862, 0.951, 0.52], ["O", 0.9892, 0.7268, 0.7932], ["O", 0.8023, 0.1611, 0.5413], ["Sr", 0.0152, 0.5394, 0.7576], ["O", 0.0213, 0.563, 0.6798], ["O", 0.692, 0.3985, 0.9366], ["O", 0.1579, 0.2492, 0.6338], ["O", 0.1171, 0.1428, 0.9764], ["O", 0.7334, 0.9413, 0.5895], ["O", 0.0852, 0.0888, 0.7173], ["O", 0.6703, 0.8368, 0.6678], ["Hf", 0.0834, 0.2326, 0.7608], ["O", 0.0788, 0.3612, 0.8017], ["O", 0.4186, 0.8898, 0.4462], ["O", 0.8571, 0.7975, 0.8594], ["Hf", 0.1898, 0.0376, 0.8396], ["Hf", 0.7946, 0.9391, 0.6441], ["O", 0.6153, 0.2232, 0.8927], ["Sr", 0.4004, 0.4001, 0.6847], ["O", 0.7096, 0.3123, 0.4823], ["Hf", 0.1491, 0.0827, 0.5218], ["O", 0.3281, 0.765, 0.9015], ["O", 0.0059, 0.834, 0.9534], ["O", 0.4758, 0.5261, 0.7362], ["Hf", 0.0458, 0.7488, 0.4873], ["O", 0.9762, 0.0434, 0.6469], ["Hf", 0.1773, 0.67, 0.6765], ["O", 0.7672, 0.6987, 0.7441], ["O", 0.6409, 0.6971, 0.8323], ["O", 0.2323, 0.4991, 0.6529], ["O", 0.5808, 0.1249, 0.8142], ["O", 0.7148, 0.7311, 0.4805], ["O", 0.3849, 0.363, 0.448], ["O", 0.1811, 0.4128, 0.8794], ["Hf", 0.7232, 0.3045, 0.6566], ["O", 0.2013, 0.6333, 0.736], ["O", 0.0826, 0.9699, 0.5675], ["Sr", 0.9142, 0.6194, 0.6055], ["Hf", 0.689, 0.8711, 0.7324], ["Sr", 0.4318, 0.1508, 0.6002], ["Hf", 0.413, 0.9105, 0.9211], ["Hf", 0.0204, 0.8043, 0.8448], ["O", 0.0746, 0.2331, 0.5333], ["O", 0.3678, 0.1728, 0.6858], ["O", 0.9886, 0.6573, 0.5312], ["O", 0.9105, 0.1854, 0.7566], ["O", 0.8624, 0.2105, 0.8785], ["O", 0.0241, 0.4317, 0.6016], ["Sr", 0.6762, 0.7638, 0.9019], ["Hf", 0.7673, 0.2216, 0.9282], ["O", 0.5267, 0.5285, 0.4695], ["O", 0.216, 0.1664, 0.7944], ["O", 0.1657, 0.7377, 0.6143], ["O", 0.0527, 0.9596, 0.811], ["O", 0.9153, 0.8213, 0.6282], ["Sr", 0.2561, 0.2466, 0.9303], ["Hf", 0.7948, 0.7027, 0.8048], ["O", 0.6527, 0.6491, 0.9703], ["O", 0.7582, 0.1222, 0.6597], ["O", 0.907, 0.2869, 0.9607], ["O", 0.9214, 0.8469, 0.4543], ["Hf", 0.2458, 0.321, 0.8353], ["Hf", 0.6819, 0.2841, 0.5445], ["Sr", 0.5151, 0.183, 0.7471], ["O", 0.0153, 0.0447, 0.4789], ["O", 0.349, 0.719, 0.6826], ["Hf", 0.9076, 0.127, 0.6974], ["O", 0.6063, 0.0715, 0.4461], ["O", 0.9518, 0.4427, 0.4701], ["O", 0.6905, 0.6778, 0.5879], ["Hf", 0.4926, 0.1129, 0.8657], ["O", 0.8401, 0.9608, 0.7096], ["O", 0.6293, 0.2869, 0.6051], ["Hf", 0.076, 0.8954, 0.6274], ["Sr", 0.9203, 0.2384, 0.4832], ["Sr", 0.0137, 0.881, 0.7441], ["O", 0.4324, 0.3421, 0.9615], ["Sr", 0.2996, 0.5957, 0.8584], ["Hf", 0.6421, 0.5132, 0.5964], ["O", 0.259, 0.9074, 0.9568], ["O", 0.3846, 0.6979, 0.801], ["O", 0.5041, 0.2447, 0.53], ["O", 0.5266, 0.8446, 0.9579], ["O", 0.579, 0.9081, 0.5289], ["Hf", 0.1631, 0.78, 0.9257], ["Sr", 0.9617, 0.4085, 0.8615], ["O", 0.476, 0.9443, 0.6106], ["O", 0.396, 0.0837, 0.9207], ["Hf", 0.0787, 0.4077, 0.6568], ["O", 0.1476, 0.167, 0.8738], ["O", 0.1015, 0.6823, 0.8784], ["O", 0.4496, 0.73, 0.5632], ["O", 0.6136, 0.3209, 0.6995]]}, "structure_after_r2scan": {"lattice_angstrom": [[11.355, 0.0, 0.0], [0.0, 11.355, 0.0], [0.0, 0.0, 33.43]], "sites_fractional": [["Ga", 0.9856, 0.9831, 0.4287], ["In", 0.261, 0.2394, 0.4251], ["Ga", 0.0158, 0.5092, 0.4274], ["In", 0.2623, 0.7899, 0.4306], ["Ga", 0.5113, 0.9791, 0.4116], ["In", 0.6803, 0.2233, 0.4281], ["Ga", 0.4705, 0.4779, 0.421], ["In", 0.7727, 0.758, 0.4258], ["P", 0.1165, 0.3667, 0.386], ["P", 0.3909, 0.121, 0.3785], ["P", 0.1129, 0.8808, 0.3836], ["P", 0.3742, 0.6332, 0.386], ["P", 0.6038, 0.3723, 0.38], ["P", 0.8729, 0.1301, 0.3902], ["P", 0.6318, 0.8552, 0.3766], ["P", 0.8903, 0.6188, 0.3829], ["Ga", 0.996, 0.2472, 0.3425], ["In", 0.248, 0.9998, 0.3389], ["Ga", 0.0007, 0.7492, 0.3406], ["In", 0.2469, 0.4988, 0.3417], ["Ga", 0.4971, 0.248, 0.3369], ["In", 0.7556, 0.0049, 0.3399], ["Ga", 0.4962, 0.7418, 0.3393], ["In", 0.7497, 0.4988, 0.3404], ["P", 0.1144, 0.125, 0.2972], ["P", 0.3856, 0.375, 0.2972], ["P", 0.1144, 0.625, 0.2972], ["P", 0.3856, 0.875, 0.2972], ["P", 0.6144, 0.125, 0.2972], ["P", 0.8856, 0.375, 0.2972], ["P", 0.6144, 0.625, 0.2972], ["P", 0.8856, 0.875, 0.2972], ["Ga", 0.0, 0.0, 0.2547], ["In", 0.25, 0.25, 0.2547], ["Ga", 0.0, 0.5, 0.2547], ["In", 0.25, 0.75, 0.2547], ["Ga", 0.5, 0.0, 0.2547], ["In", 0.75, 0.25, 0.2547], ["Ga", 0.5, 0.5, 0.2547], ["In", 0.75, 0.75, 0.2547], ["P", 0.1144, 0.375, 0.2123], ["P", 0.3856, 0.125, 0.2123], ["P", 0.1144, 0.875, 0.2123], ["P", 0.3856, 0.625, 0.2123], ["P", 0.6144, 0.375, 0.2123], ["P", 0.8856, 0.125, 0.2123], ["P", 0.6144, 0.875, 0.2123], ["P", 0.8856, 0.625, 0.2123], ["Ga", 0.0, 0.25, 0.1698], ["In", 0.25, 0.0, 0.1698], ["Ga", 0.0, 0.75, 0.1698], ["In", 0.25, 0.5, 0.1698], ["Ga", 0.5, 0.25, 0.1698], ["In", 0.75, 0.0, 0.1698], ["Ga", 0.5, 0.75, 0.1698], ["In", 0.75, 0.5, 0.1698], ["P", 0.1144, 0.125, 0.1274], ["P", 0.3856, 0.375, 0.1274], ["P", 0.1144, 0.625, 0.1274], ["P", 0.3856, 0.875, 0.1274], ["P", 0.6144, 0.125, 0.1274], ["P", 0.8856, 0.375, 0.1274], ["P", 0.6144, 0.625, 0.1274], ["P", 0.8856, 0.875, 0.1274], ["Ga", 0.9952, 0.0012, 0.0871], ["In", 0.2509, 0.2509, 0.0836], ["Ga", 0.997, 0.5031, 0.0832], ["In", 0.2536, 0.7514, 0.0844], ["Ga", 0.4981, 0.0004, 0.0843], ["In", 0.7476, 0.2532, 0.0845], ["Ga", 0.5001, 0.5022, 0.0852], ["In", 0.7599, 0.7436, 0.0827], ["P", 0.1125, 0.3776, 0.0399], ["P", 0.3814, 0.1229, 0.0393], ["P", 0.1066, 0.8753, 0.0467], ["P", 0.4002, 0.6326, 0.0397], ["P", 0.6129, 0.3829, 0.0434], ["P", 0.88, 0.1188, 0.0449], ["P", 0.624, 0.8802, 0.0441], ["P", 0.8838, 0.6125, 0.0349], ["Ga", 0.9863, 0.2446, 0.0025], ["In", 0.2115, 0.0201, 0.0035], ["Ga", 0.0125, 0.746, 0.0002], ["In", 0.2342, 0.5329, 0.0052], ["Ga", 0.5022, 0.2565, 0.0014], ["In", 0.7191, 0.0294, 0.9989], ["Ga", 0.5502, 0.7359, 0.9993], ["In", 0.7331, 0.4851, 0.9886], ["O", 0.8993, 0.2873, 0.6708], ["O", 0.14, 0.6579, 0.9742], ["O", 0.325, 0.4304, 0.8094], ["Hf", 0.3708, 0.6688, 0.7429], ["Sr", 0.4322, 0.9109, 0.6791], ["O", 0.7927, 0.0554, 0.944], ["O", 0.7828, 0.4104, 0.5604], ["O", 0.1037, 0.6336, 0.4492], ["O", 0.4847, 0.5079, 0.8814], ["O", 0.5395, 0.9359, 0.8825], ["Sr", 0.9902, 0.0479, 0.9216], ["Hf", 0.4393, 0.3985, 0.5075], ["O", 0.206, 0.8172, 0.492], ["O", 0.3025, 0.455, 0.5352], ["Sr", 0.4406, 0.0577, 0.4952], ["Sr", 0.33, 0.5744, 0.5968], ["Sr", 0.5281, 0.5188, 0.8096], ["O", 0.7422, 0.4693, 0.6451], ["Sr", 0.9534, 0.2168, 0.5963], ["O", 0.2991, 0.0624, 0.5474], ["O", 0.3479, 0.0017, 0.8414], ["O", 0.5686, 0.4576, 0.5426], ["O", 0.0976, 0.353, 0.7216], ["O", 0.5124, 0.7805, 0.7373], ["Sr", 0.0864, 0.4526, 0.5345], ["Sr", 0.6218, 0.6071, 0.6916], ["Hf", 0.1893, 0.1162, 0.6703], ["O", 0.1109, 0.9133, 0.8825], ["O", 0.8366, 0.5369, 0.8147], ["O", 0.1185, 0.8481, 0.6815], ["Sr", 0.7803, 0.087, 0.8164], ["Sr", 0.2899, 0.8629, 0.5682], ["Sr", 0.503, 0.7321, 0.4902], ["O", 0.2423, 0.1326, 0.4725], ["Sr", 0.754, 0.5247, 0.4976], ["Hf", 0.5127, 0.3677, 0.9103], ["O", 0.3869, 0.2686, 0.8718], ["Sr", 0.506, 0.8613, 0.8118], ["O", 0.4973, 0.5022, 0.6322], ["O", 0.5731, 0.0032, 0.727], ["O", 0.6272, 0.1784, 0.9796], ["Hf", 0.5786, 0.8253, 0.5808], ["O", 0.7327, 0.8931, 0.7886], ["O", 0.2358, 0.9964, 0.6309], ["Sr", 0.7797, 0.9462, 0.5188], ["O", 0.9731, 0.7278, 0.7923], ["O", 0.7966, 0.154, 0.5413], ["Sr", 0.0143, 0.5386, 0.7587], ["O", 0.0146, 0.576, 0.6793], ["O", 0.6775, 0.3999, 0.9356], ["O", 0.1593, 0.2591, 0.6409], ["O", 0.0994, 0.1494, 0.9765], ["O", 0.7313, 0.9234, 0.5881], ["O", 0.081, 0.0976, 0.7193], ["O", 0.6617, 0.8283, 0.6677], ["Hf", 0.0667, 0.2361, 0.7629], ["O", 0.0639, 0.3575, 0.8068], ["O", 0.4151, 0.8884, 0.4445], ["O", 0.8452, 0.8008, 0.8594], ["Hf", 0.1799, 0.0366, 0.8392], ["Hf", 0.7825, 0.9307, 0.6439], ["O", 0.6076, 0.2203, 0.8931], ["Sr", 0.3897, 0.389, 0.6843], ["O", 0.7077, 0.3082, 0.4823], ["Hf", 0.1423, 0.0812, 0.5212], ["O", 0.3157, 0.7637, 0.9029], ["O", 0.9947, 0.8332, 0.9546], ["O", 0.4608, 0.5247, 0.7351], ["Hf", 0.0449, 0.7497, 0.4879], ["O", 0.9975, 0.0544, 0.6474], ["Hf", 0.1729, 0.6782, 0.6757], ["O", 0.7449, 0.6939, 0.7448], ["O", 0.631, 0.6943, 0.8335], ["O", 0.2249, 0.502, 0.6567], ["O", 0.5677, 0.1165, 0.815], ["O", 0.7131, 0.7282, 0.4811], ["O", 0.3809, 0.3618, 0.4483], ["O", 0.1731, 0.411, 0.8828], ["Hf", 0.7132, 0.2948, 0.6575], ["O", 0.1875, 0.6615, 0.7367], ["O", 0.0756, 0.9586, 0.5631], ["Sr", 0.9072, 0.6194, 0.6079], ["Hf", 0.6809, 0.8695, 0.7322], ["Sr", 0.4183, 0.1379, 0.5997], ["Hf", 0.403, 0.9081, 0.9226], ["Hf", 0.0076, 0.8045, 0.8439], ["O", 0.0693, 0.2308, 0.5353], ["O", 0.3505, 0.1522, 0.6888], ["O", 0.9881, 0.6577, 0.5313], ["O", 0.8976, 0.1803, 0.7565], ["O", 0.8603, 0.2162, 0.883], ["O", 0.0197, 0.4333, 0.6041], ["Sr", 0.6662, 0.7582, 0.9023], ["Hf", 0.7551, 0.2267, 0.9296], ["O", 0.525, 0.5253, 0.4698], ["O", 0.2044, 0.1684, 0.7957], ["O", 0.1596, 0.7366, 0.6131], ["O", 0.0463, 0.9562, 0.8094], ["O", 0.9153, 0.8242, 0.6309], ["Sr", 0.2465, 0.245, 0.9312], ["Hf", 0.7832, 0.7005, 0.8045], ["O", 0.6559, 0.6453, 0.9723], ["O", 0.761, 0.1131, 0.6557], ["O", 0.8771, 0.3123, 0.969], ["O", 0.9201, 0.8455, 0.4542], ["Hf", 0.2308, 0.3192, 0.8371], ["Hf", 0.6761, 0.277, 0.5442], ["Sr", 0.4962, 0.174, 0.748], ["O", 0.0107, 0.0456, 0.4781], ["O", 0.3482, 0.7107, 0.6803], ["Hf", 0.9051, 0.122, 0.697], ["O", 0.6059, 0.068, 0.446], ["O", 0.9506, 0.4426, 0.4712], ["O", 0.6827, 0.6658, 0.5897], ["Hf", 0.4829, 0.1095, 0.8673], ["O", 0.8373, 0.9546, 0.7081], ["O", 0.6234, 0.2796, 0.605], ["Hf", 0.0743, 0.8974, 0.6235], ["Sr", 0.9157, 0.2383, 0.4845], ["Sr", 0.0186, 0.874, 0.7422], ["O", 0.4217, 0.3455, 0.9622], ["Sr", 0.2884, 0.5944, 0.8595], ["Hf", 0.6361, 0.4999, 0.5971], ["O", 0.2426, 0.9134, 0.9556], ["O", 0.3786, 0.6902, 0.8014], ["O", 0.4975, 0.2394, 0.5291], ["O", 0.5144, 0.8368, 0.9592], ["O", 0.5709, 0.9033, 0.5278], ["Hf", 0.15, 0.7809, 0.9251], ["Sr", 0.9516, 0.4169, 0.8643], ["O", 0.4731, 0.9332, 0.6092], ["O", 0.3908, 0.0827, 0.923], ["Hf", 0.0708, 0.4135, 0.6605], ["O", 0.1408, 0.163, 0.8751], ["O", 0.0875, 0.6815, 0.8781], ["O", 0.4454, 0.7191, 0.5612], ["O", 0.5989, 0.305, 0.6992]]}, "definitions": "The barrier for holes is the channel's valence edge less the insulator's, and that for electrons is the insulator's conduction edge less the channel's. By our own rule, the glass's valence edge passes over one filled level for every 20 anions, which in oxides usually puts it 0.2 to 0.7 eV under the highest, and with nitrogen can put it further. Its conduction edge passes over up to as many empty levels that are spread over fewer than ten atoms.", "run_times": ["r²SCAN and HSE06 on the channel's crystal in our DFT code (8 atoms): 85 s on 16 vCPUs (Intel Xeon).", "melt, quench and vibrations of the glass with PET-MAD, 6 runs (100 atoms): 870 to 2,480 s each on 4 vCPUs (AMD EPYC, Intel Xeon).", "r²SCAN relaxation of the glass in our DFT code, 6 runs (100 atoms): 321 to 1,198 s each on 16 vCPUs (AMD EPYC, Intel Xeon).", "levels of the glass in our DFT code, once with HSE06 and twice with dielectric-dependent PBE0, 6 runs (100 atoms): 383 to 1,085 s each on 16 vCPUs (AMD EPYC, Intel Xeon).", "melt and quench of the insulator on the channel with PET-MAD, 10 runs (225 atoms): 670 to 1,785 s each on 16 vCPUs (AMD EPYC, Intel Xeon).", "r²SCAN relaxation of the stack in our DFT code, 10 runs (225 atoms): 335 to 938 s each on 16 vCPUs (AMD EPYC, Intel Xeon)."]}